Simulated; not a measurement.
{"material": "amorphous Y₀.₈Ga₀.₂O₁.₅ on GaN", "family": "amorphous insulators on GaN and silicon carbide", "design": {"channel": "GaN", "host": "Y", "guest": "Ga", "share": 0.2, "nitrogen": 0}, "what": "one periodic stack of amorphous Y₀.₈Ga₀.₂O₁.₅ and GaN(0001), with two interfaces", "formula": "Ga129Y35H18N120O75", "method": "Quenched from the melt with the learned potential PET-MAD, and partly relaxed in r²SCAN with the channel's inner planes held. The barriers use this stack's line-up, HSE06 edges for the channel, and dielectric-dependent PBE0 edges for the vibrating glass. The channel is two mirrored halves, whose backs are capped with hydrogen and face each other across a gap.", "check_against_measurements": {"summary": "Barriers for holes were compared with 18 photoemission values from three groups, mostly of simple oxides on GaN. A change of insulator within one group's values was 0.63 eV off, against 1.03 eV for predicting no change, but among the metal oxides alone it was hardly better than predicting no change. Barriers for electrons failed the same check (1.6 eV off, no better than no change), and oxynitrides, the interface's own dipole and the other properties are unchecked.", "properties": {"barrier for holes": {"bar": "missed, with an error in a change of 0.63 eV, where 0.5 was allowed and predicting no change gives 1.03", "least_change_taken_as_resolved": "0.65 eV"}}, "failed": {"barrier for electrons": "an error in a change of 1.63 eV, against a bar of 0.50 and 1.60 for predicting no change"}}, "known_limit": "Against 12 measured cases on GaN and SiC, ten of this method's conduction edges were within about 0.8 eV, as often high as low. MgO's was about 3 eV too low, and that of an oxide of Al and Ti 1.5 eV too high. So a change in the barrier for electrons between insulators was no better than predicting none.", "caveats": ["By our own rule, a cell is partly crystallised if its cations' strongest Bragg peak is over half a perfect crystal's. Glassy ones have 0.15 to 0.4 of it, and some lie between.", "The hybrid's gaps of these glasses can miss those of real films by about 2 eV either way. Silica's is 9.9 eV against a measured 8.9 (Afanas'ev and Stesmans, 2000), and MgO's barriers on GaN are 2.3 eV for holes and 0.1 for electrons, against a measured 1.2 and 2.8 (Supardan and colleagues, 2019)."], "quench_ps": 13.8, "partly_crystallised": false, "strongest_bragg_peak_of_the_cations": 0.449, "barriers_ev": {"electrons": 1.222, "holes": 1.159}, "r2scan_gap_at_one_k_point_ev": 2.335, "largest_force_left_ev_angstrom": 0.108, "structure_from_learned_potential": {"lattice_angstrom": [[9.567, 5.524, 0.0], [-9.567, 5.524, 0.0], [0.0, 0.0, 47.789]], "sites_fractional": [["Ga", 0.9923, 0.4912, 0.5849], ["Ga", 0.1651, 0.8365, 0.5865], ["Ga", 0.0022, 0.0027, 0.5912], ["Ga", 0.1597, 0.3337, 0.5879], ["Ga", 0.3234, 0.6661, 0.5882], ["Ga", 0.3319, 0.1663, 0.5868], ["Ga", 0.4987, 0.4979, 0.5855], ["Ga", 0.6652, 0.8293, 0.589], ["Ga", 0.498, 0.9967, 0.5894], ["Ga", 0.6643, 0.3295, 0.5777], ["Ga", 0.8322, 0.6658, 0.5873], ["Ga", 0.8315, 0.1611, 0.5881], ["N", 0.1584, 0.6646, 0.5734], ["N", 0.3352, 0.0003, 0.5737], ["N", 0.1651, 0.1673, 0.5744], ["N", 0.33, 0.5004, 0.5743], ["N", 0.4973, 0.8307, 0.575], ["N", 0.4976, 0.3309, 0.5721], ["N", 0.6663, 0.6657, 0.5735], ["N", 0.8327, 0.9954, 0.575], ["N", 0.664, 0.1615, 0.5738], ["N", 0.8291, 0.4994, 0.572], ["N", 0.9972, 0.8347, 0.5744], ["N", 0.9928, 0.3264, 0.5724], ["Ga", 0.1665, 0.6671, 0.5328], ["Ga", 0.3341, 0.0001, 0.5331], ["Ga", 0.1652, 0.1661, 0.5336], ["Ga", 0.332, 0.5001, 0.5333], ["Ga", 0.4999, 0.8327, 0.5338], ["Ga", 0.4974, 0.3329, 0.5312], ["Ga", 0.6671, 0.6675, 0.5329], ["Ga", 0.834, 0.9987, 0.534], ["Ga", 0.6665, 0.1629, 0.5321], ["Ga", 0.835, 0.5025, 0.5313], ["Ga", 0.9999, 0.8347, 0.5334], ["Ga", 0.9993, 0.3318, 0.5324], ["N", 0.0, 0.5, 0.5194], ["N", 0.1667, 0.8333, 0.5194], ["N", 0.0, 0.0, 0.5194], ["N", 0.1667, 0.3333, 0.5194], ["N", 0.3333, 0.6667, 0.5194], ["N", 0.3333, 0.1667, 0.5194], ["N", 0.5, 0.5, 0.5194], ["N", 0.6667, 0.8333, 0.5194], ["N", 0.5, 0.0, 0.5194], ["N", 0.6667, 0.3333, 0.5194], ["N", 0.8333, 0.6667, 0.5194], ["N", 0.8333, 0.1667, 0.5194], ["Ga", 0.0, 0.5, 0.4784], ["Ga", 0.1667, 0.8333, 0.4784], ["Ga", 0.0, 0.0, 0.4784], ["Ga", 0.1667, 0.3333, 0.4784], ["Ga", 0.3333, 0.6667, 0.4784], ["Ga", 0.3333, 0.1667, 0.4784], ["Ga", 0.5, 0.5, 0.4784], ["Ga", 0.6667, 0.8333, 0.4784], ["Ga", 0.5, 0.0, 0.4784], ["Ga", 0.6667, 0.3333, 0.4784], ["Ga", 0.8333, 0.6667, 0.4784], ["Ga", 0.8333, 0.1667, 0.4784], ["N", 0.1667, 0.6667, 0.465], ["N", 0.3333, 1.0, 0.465], ["N", 0.1667, 0.1667, 0.465], ["N", 0.3333, 0.5, 0.465], ["N", 0.5, 0.8333, 0.465], ["N", 0.5, 0.3333, 0.465], ["N", 0.6667, 0.6667, 0.465], ["N", 0.8333, 1.0, 0.465], ["N", 0.6667, 0.1667, 0.465], ["N", 0.8333, 0.5, 0.465], ["N", 0.0, 0.8333, 0.465], ["N", 1.0, 0.3333, 0.465], ["Ga", 0.1667, 0.6667, 0.4241], ["Ga", 0.3333, 1.0, 0.4241], ["Ga", 0.1667, 0.1667, 0.4241], ["Ga", 0.3333, 0.5, 0.4241], ["Ga", 0.5, 0.8333, 0.4241], ["Ga", 0.5, 0.3333, 0.4241], ["Ga", 0.6667, 0.6667, 0.4241], ["Ga", 0.8333, 1.0, 0.4241], ["Ga", 0.6667, 0.1667, 0.4241], ["Ga", 0.8333, 0.5, 0.4241], ["Ga", 0.0, 0.8333, 0.4241], ["Ga", 1.0, 0.3333, 0.4241], ["N", 0.0, 0.5, 0.4107], ["N", 0.1667, 0.8333, 0.4107], ["N", 0.0, 0.0, 0.4107], ["N", 0.1667, 0.3333, 0.4107], ["N", 0.3333, 0.6667, 0.4107], ["N", 0.3333, 0.1667, 0.4107], ["N", 0.5, 0.5, 0.4107], ["N", 0.6667, 0.8333, 0.4107], ["N", 0.5, 0.0, 0.4107], ["N", 0.6667, 0.3333, 0.4107], ["N", 0.8333, 0.6667, 0.4107], ["N", 0.8333, 0.1667, 0.4107], ["Ga", 0.0, 0.5, 0.3697], ["Ga", 0.1667, 0.8333, 0.3697], ["Ga", 0.0, 0.0, 0.3697], ["Ga", 0.1667, 0.3333, 0.3697], ["Ga", 0.3333, 0.6667, 0.3697], ["Ga", 0.3333, 0.1667, 0.3697], ["Ga", 0.5, 0.5, 0.3697], ["Ga", 0.6667, 0.8333, 0.3697], ["Ga", 0.5, 0.0, 0.3697], ["Ga", 0.6667, 0.3333, 0.3697], ["Ga", 0.8333, 0.6667, 0.3697], ["Ga", 0.8333, 0.1667, 0.3697], ["N", 0.1667, 0.6667, 0.3563], ["N", 0.3333, 1.0, 0.3563], ["N", 0.1667, 0.1667, 0.3563], ["N", 0.3333, 0.5, 0.3563], ["N", 0.5, 0.8333, 0.3563], ["N", 0.5, 0.3333, 0.3563], ["N", 0.6667, 0.6667, 0.3563], ["N", 0.8333, 1.0, 0.3563], ["N", 0.6667, 0.1667, 0.3563], ["N", 0.8333, 0.5, 0.3563], ["N", 0.0, 0.8333, 0.3563], ["N", 1.0, 0.3333, 0.3563], ["H", 0.3333, 1.0, 0.335], ["H", 0.1667, 0.1667, 0.335], ["H", 0.3333, 0.5, 0.335], ["H", 0.5, 0.8333, 0.335], ["H", 0.6667, 0.6667, 0.335], ["H", 0.6667, 0.1667, 0.335], ["H", 0.8333, 0.5, 0.335], ["H", 0.0, 0.8333, 0.335], ["H", 1.0, 0.3333, 0.335], ["Ga", 0.9973, 0.4986, 0.0023], ["Ga", 0.1678, 0.8394, 0.0008], ["Ga", 0.9984, 0.0011, 0.0014], ["Ga", 0.1647, 0.3342, 0.0009], ["Ga", 0.336, 0.6723, 0.0029], ["Ga", 0.3355, 0.1706, 0.0023], ["Ga", 0.4987, 0.5024, 0.9989], ["Ga", 0.6663, 0.8366, 0.9981], ["Ga", 0.504, 0.0033, 0.9989], ["Ga", 0.6709, 0.3379, 0.9996], ["Ga", 0.8378, 0.6718, 0.9974], ["Ga", 0.831, 0.1701, 0.0003], ["N", 0.1656, 0.67, 0.014], ["N", 0.336, 0.0025, 0.0134], ["N", 0.1659, 0.1681, 0.014], ["N", 0.3318, 0.5013, 0.0136], ["N", 0.5037, 0.8381, 0.0137], ["N", 0.5028, 0.3386, 0.0132], ["N", 0.6685, 0.6698, 0.0118], ["N", 0.8322, 0.0018, 0.0132], ["N", 0.6655, 0.1693, 0.014], ["N", 0.8342, 0.506, 0.0134], ["N", 0.0006, 0.8363, 0.0135], ["N", 0.9999, 0.3337, 0.0143], ["Ga", 0.1664, 0.6672, 0.0547], ["Ga", 0.3342, 0.9999, 0.0543], ["Ga", 0.1664, 0.1667, 0.0548], ["Ga", 0.3336, 0.4998, 0.0544], ["Ga", 0.5018, 0.835, 0.0544], ["Ga", 0.5013, 0.3349, 0.0541], ["Ga", 0.6674, 0.6674, 0.0532], ["Ga", 0.8325, 0.9999, 0.0541], ["Ga", 0.6663, 0.1669, 0.0543], ["Ga", 0.8328, 0.5012, 0.0542], ["Ga", 0.9995, 0.8329, 0.0543], ["Ga", 0.9999, 0.3329, 0.0548], ["N", 0.0, 0.5, 0.0677], ["N", 0.1667, 0.8333, 0.0677], ["N", 0.0, 0.0, 0.0677], ["N", 0.1667, 0.3333, 0.0677], ["N", 0.3333, 0.6667, 0.0677], ["N", 0.3333, 0.1667, 0.0677], ["N", 0.5, 0.5, 0.0677], ["N", 0.6667, 0.8333, 0.0677], ["N", 0.5, 0.0, 0.0677], ["N", 0.6667, 0.3333, 0.0677], ["N", 0.8333, 0.6667, 0.0677], ["N", 0.8333, 0.1667, 0.0677], ["Ga", 0.0, 0.5, 0.1087], ["Ga", 0.1667, 0.8333, 0.1087], ["Ga", 0.0, 0.0, 0.1087], ["Ga", 0.1667, 0.3333, 0.1087], ["Ga", 0.3333, 0.6667, 0.1087], ["Ga", 0.3333, 0.1667, 0.1087], ["Ga", 0.5, 0.5, 0.1087], ["Ga", 0.6667, 0.8333, 0.1087], ["Ga", 0.5, 0.0, 0.1087], ["Ga", 0.6667, 0.3333, 0.1087], ["Ga", 0.8333, 0.6667, 0.1087], ["Ga", 0.8333, 0.1667, 0.1087], ["N", 0.1667, 0.6667, 0.1221], ["N", 0.3333, 1.0, 0.1221], ["N", 0.1667, 0.1667, 0.1221], ["N", 0.3333, 0.5, 0.1221], ["N", 0.5, 0.8333, 0.1221], ["N", 0.5, 0.3333, 0.1221], ["N", 0.6667, 0.6667, 0.1221], ["N", 0.8333, 1.0, 0.1221], ["N", 0.6667, 0.1667, 0.1221], ["N", 0.8333, 0.5, 0.1221], ["N", 0.0, 0.8333, 0.1221], ["N", 1.0, 0.3333, 0.1221], ["Ga", 0.1667, 0.6667, 0.163], ["Ga", 0.3333, 1.0, 0.163], ["Ga", 0.1667, 0.1667, 0.163], ["Ga", 0.3333, 0.5, 0.163], ["Ga", 0.5, 0.8333, 0.163], ["Ga", 0.5, 0.3333, 0.163], ["Ga", 0.6667, 0.6667, 0.163], ["Ga", 0.8333, 1.0, 0.163], ["Ga", 0.6667, 0.1667, 0.163], ["Ga", 0.8333, 0.5, 0.163], ["Ga", 0.0, 0.8333, 0.163], ["Ga", 1.0, 0.3333, 0.163], ["N", 0.0, 0.5, 0.1764], ["N", 0.1667, 0.8333, 0.1764], ["N", 0.0, 0.0, 0.1764], ["N", 0.1667, 0.3333, 0.1764], ["N", 0.3333, 0.6667, 0.1764], ["N", 0.3333, 0.1667, 0.1764], ["N", 0.5, 0.5, 0.1764], ["N", 0.6667, 0.8333, 0.1764], ["N", 0.5, 0.0, 0.1764], ["N", 0.6667, 0.3333, 0.1764], ["N", 0.8333, 0.6667, 0.1764], ["N", 0.8333, 0.1667, 0.1764], ["Ga", 0.0, 0.5, 0.2174], ["Ga", 0.1667, 0.8333, 0.2174], ["Ga", 0.0, 0.0, 0.2174], ["Ga", 0.1667, 0.3333, 0.2174], ["Ga", 0.3333, 0.6667, 0.2174], ["Ga", 0.3333, 0.1667, 0.2174], ["Ga", 0.5, 0.5, 0.2174], ["Ga", 0.6667, 0.8333, 0.2174], ["Ga", 0.5, 0.0, 0.2174], ["Ga", 0.6667, 0.3333, 0.2174], ["Ga", 0.8333, 0.6667, 0.2174], ["Ga", 0.8333, 0.1667, 0.2174], ["N", 0.1667, 0.6667, 0.2308], ["N", 0.3333, 1.0, 0.2308], ["N", 0.1667, 0.1667, 0.2308], ["N", 0.3333, 0.5, 0.2308], ["N", 0.5, 0.8333, 0.2308], ["N", 0.5, 0.3333, 0.2308], ["N", 0.6667, 0.6667, 0.2308], ["N", 0.8333, 1.0, 0.2308], ["N", 0.6667, 0.1667, 0.2308], ["N", 0.8333, 0.5, 0.2308], ["N", 0.0, 0.8333, 0.2308], ["N", 1.0, 0.3333, 0.2308], ["H", 0.3333, 1.0, 0.2521], ["H", 0.1667, 0.1667, 0.2521], ["H", 0.3333, 0.5, 0.2521], ["H", 0.5, 0.8333, 0.2521], ["H", 0.6667, 0.6667, 0.2521], ["H", 0.6667, 0.1667, 0.2521], ["H", 0.8333, 0.5, 0.2521], ["H", 0.0, 0.8333, 0.2521], ["H", 1.0, 0.3333, 0.2521], ["O", 0.5053, 0.0019, 0.6282], ["Y", 0.8825, 0.8067, 0.8573], ["O", 0.7644, 0.1462, 0.6898], ["Y", 0.2004, 0.4383, 0.7034], ["O", 0.3836, 0.0018, 0.9104], ["O", 0.9473, 0.031, 0.8475], ["Y", 0.6669, 0.4742, 0.6493], ["Y", 0.8505, 0.3433, 0.9318], ["O", 0.0889, 0.273, 0.7404], ["Y", 0.0917, 0.6483, 0.6451], ["Y", 0.6903, 0.4133, 0.7598], ["O", 0.0069, 0.497, 0.9633], ["Y", 0.8409, 0.0261, 0.9366], ["Y", 0.6343, 0.2443, 0.8216], ["O", 0.1689, 0.3218, 0.9613], ["O", 0.9783, 0.2167, 0.8081], ["O", 0.8412, 0.8503, 0.9092], ["Y", 0.6686, 0.6652, 0.9356], ["Y", 0.0932, 0.2185, 0.8843], ["Y", 0.3234, 0.0375, 0.7856], ["O", 0.3067, 0.145, 0.681], ["O", 0.7704, 0.3749, 0.6687], ["O", 0.2452, 0.6809, 0.7226], ["Ga", 0.7066, 0.4275, 0.8869], ["O", 0.8545, 0.699, 0.959], ["Y", 0.9376, 0.3084, 0.7677], ["O", 0.2095, 0.652, 0.9174], ["O", 0.6671, 0.6863, 0.8482], ["O", 0.6565, 0.8107, 0.6278], ["Y", 0.4296, 0.8463, 0.9272], ["O", 0.3477, 0.178, 0.6247], ["Y", 0.0397, 0.6315, 0.7996], ["O", 0.4072, 0.0546, 0.8297], ["Ga", 0.68, 0.9165, 0.7645], ["O", 0.1281, 0.3306, 0.6252], ["O", 0.3806, 0.5085, 0.734], ["O", 0.8199, 0.3931, 0.7919], ["O", 0.7766, 0.1022, 0.7546], ["O", 0.016, 0.745, 0.6789], ["O", 0.4079, 0.9795, 0.6948], ["O", 0.2956, 0.6608, 0.6265], ["O", 0.0807, 0.5447, 0.838], ["O", 0.6616, 0.0528, 0.8289], ["O", 0.8958, 0.522, 0.899], ["Y", 0.5005, 0.1806, 0.9386], ["Y", 0.2962, 0.994, 0.8712], ["Ga", 0.0888, 0.1361, 0.8197], ["O", 0.2783, 0.812, 0.7923], ["Y", 0.4347, 0.8532, 0.8267], ["O", 0.6571, 0.2636, 0.9063], ["Y", 0.1018, 0.6418, 0.8776], ["O", 0.9879, 0.6906, 0.7568], ["Ga", 0.4103, 0.8279, 0.708], ["O", 0.6689, 0.8493, 0.9593], ["O", 0.2704, 0.4168, 0.8955], ["O", 0.8333, 0.179, 0.9625], ["O", 0.5043, 0.0063, 0.9604], ["O", 0.9601, 0.7658, 0.8177], ["O", 0.5789, 0.2729, 0.7199], ["O", 0.0738, 0.5104, 0.6806], ["Y", 0.4802, 0.5699, 0.8754], ["Y", 0.8871, 0.8216, 0.6555], ["O", 0.6132, 0.5144, 0.9012], ["O", 0.7964, 0.8709, 0.7406], ["Y", 0.3414, 0.6529, 0.7624], ["O", 0.7948, 0.9131, 0.684], ["O", 0.0094, 0.0128, 0.9615], ["O", 0.3166, 0.8176, 0.8655], ["O", 0.0736, 0.831, 0.8821], ["Ga", 0.1761, 0.1688, 0.9488], ["O", 0.8618, 0.4043, 0.7306], ["Y", 0.0219, 0.8556, 0.9282], ["O", 0.4846, 0.5162, 0.9608], ["Y", 0.3372, 0.011, 0.6497], ["O", 0.8353, 0.6476, 0.6258], ["O", 0.677, 0.625, 0.6769], ["O", 0.3282, 0.1734, 0.9634], ["Y", 0.0236, 0.6274, 0.7146], ["O", 0.495, 0.6943, 0.912], ["O", 0.1312, 0.5069, 0.7807], ["Ga", 0.3972, 0.132, 0.7114], ["O", 0.3239, 0.6845, 0.9642], ["O", 0.8066, 0.1381, 0.626], ["O", 0.5091, 0.4852, 0.6233], ["O", 0.5279, 0.8326, 0.7363], ["O", 0.517, 0.2528, 0.7848], ["Y", 0.3122, 0.5106, 0.9364], ["O", 0.5284, 0.7904, 0.789], ["Y", 0.5719, 0.6327, 0.8069], ["Y", 0.2876, 0.3066, 0.7578], ["O", 0.3608, 0.4671, 0.7907], ["O", 0.9234, 0.2084, 0.9079], ["O", 0.6833, 0.3364, 0.9618], ["O", 0.0514, 0.2299, 0.6826], ["O", 0.3972, 0.6289, 0.8378], ["Y", 0.4472, 0.6176, 0.646], ["O", 0.1734, 0.8495, 0.625], ["O", 0.1583, 0.826, 0.9612], ["O", 0.1499, 0.0782, 0.791], ["O", 0.1473, 0.097, 0.9128], ["O", 0.2078, 0.2738, 0.8433], ["Y", 0.6321, 0.7289, 0.7098], ["O", 0.3036, 0.1183, 0.7436], ["O", 0.9574, 0.4675, 0.6223], ["O", 0.4942, 0.7751, 0.6805], ["O", 0.0177, 0.0075, 0.6298], ["O", 0.7917, 0.9088, 0.7974], ["O", 0.6554, 0.3907, 0.8508], ["Ga", 0.8181, 0.0485, 0.8216], ["Y", 0.898, 0.8093, 0.7746], ["Y", 0.6614, 0.9779, 0.6546], ["O", 0.3349, 0.4396, 0.6725], ["Y", 0.2024, 0.4535, 0.8217], ["O", 0.6952, 0.6063, 0.7734], ["Y", 0.9415, 0.31, 0.6531], ["Ga", 0.735, 0.2877, 0.7024], ["Y", 0.208, 0.2286, 0.652], ["Y", 0.8968, 0.087, 0.7143], ["Ga", 0.1488, 0.6617, 0.9526]]}, "structure_after_r2scan": {"lattice_angstrom": [[9.567, 5.524, 0.0], [-9.567, 5.524, 0.0], [0.0, 0.0, 47.789]], "sites_fractional": [["Ga", 0.994, 0.4918, 0.5853], ["Ga", 0.1666, 0.8361, 0.5867], ["Ga", 0.0037, 0.0023, 0.591], ["Ga", 0.1613, 0.3332, 0.5879], ["Ga", 0.3266, 0.666, 0.588], ["Ga", 0.3334, 0.1657, 0.5868], ["Ga", 0.5008, 0.4973, 0.5855], ["Ga", 0.6668, 0.8296, 0.5888], ["Ga", 0.4997, 0.9966, 0.5893], ["Ga", 0.6655, 0.3295, 0.578], ["Ga", 0.8338, 0.6666, 0.5871], ["Ga", 0.8328, 0.1611, 0.5882], ["N", 0.1609, 0.6645, 0.5736], ["N", 0.3364, 0.9997, 0.5737], ["N", 0.1666, 0.1672, 0.5744], ["N", 0.332, 0.5, 0.5744], ["N", 0.4991, 0.8311, 0.5748], ["N", 0.4986, 0.3303, 0.572], ["N", 0.6676, 0.6657, 0.5734], ["N", 0.8344, 0.9958, 0.5749], ["N", 0.6656, 0.1617, 0.5738], ["N", 0.8309, 0.4994, 0.5723], ["N", 0.9993, 0.8349, 0.5743], ["N", 0.9943, 0.327, 0.5726], ["Ga", 0.1667, 0.6671, 0.5329], ["Ga", 0.3342, 0.9999, 0.5331], ["Ga", 0.1654, 0.1662, 0.5337], ["Ga", 0.3323, 0.5, 0.5334], ["Ga", 0.5001, 0.8328, 0.5338], ["Ga", 0.4975, 0.3329, 0.5314], ["Ga", 0.6673, 0.6677, 0.533], ["Ga", 0.8342, 0.9988, 0.534], ["Ga", 0.6666, 0.1629, 0.5322], ["Ga", 0.8352, 0.5025, 0.5315], ["Ga", 0.0002, 0.8348, 0.5335], ["Ga", 0.9994, 0.3318, 0.5326], ["N", 0.0, 0.5, 0.5194], ["N", 0.1667, 0.8333, 0.5194], ["N", 0.0, 0.0, 0.5194], ["N", 0.1667, 0.3333, 0.5194], ["N", 0.3333, 0.6667, 0.5194], ["N", 0.3333, 0.1667, 0.5194], ["N", 0.5, 0.5, 0.5194], ["N", 0.6667, 0.8333, 0.5194], ["N", 0.5, 0.0, 0.5194], ["N", 0.6667, 0.3333, 0.5194], ["N", 0.8333, 0.6667, 0.5194], ["N", 0.8333, 0.1667, 0.5194], ["Ga", 0.0, 0.5, 0.4784], ["Ga", 0.1667, 0.8333, 0.4784], ["Ga", 0.0, 0.0, 0.4784], ["Ga", 0.1667, 0.3333, 0.4784], ["Ga", 0.3333, 0.6667, 0.4784], ["Ga", 0.3333, 0.1667, 0.4784], ["Ga", 0.5, 0.5, 0.4784], ["Ga", 0.6667, 0.8333, 0.4784], ["Ga", 0.5, 0.0, 0.4784], ["Ga", 0.6667, 0.3333, 0.4784], ["Ga", 0.8333, 0.6667, 0.4784], ["Ga", 0.8333, 0.1667, 0.4784], ["N", 0.1667, 0.6667, 0.465], ["N", 0.3333, 1.0, 0.465], ["N", 0.1667, 0.1667, 0.465], ["N", 0.3333, 0.5, 0.465], ["N", 0.5, 0.8333, 0.465], ["N", 0.5, 0.3333, 0.465], ["N", 0.6667, 0.6667, 0.465], ["N", 0.8333, 1.0, 0.465], ["N", 0.6667, 0.1667, 0.465], ["N", 0.8333, 0.5, 0.465], ["N", 0.0, 0.8333, 0.465], ["N", 1.0, 0.3333, 0.465], ["Ga", 0.1667, 0.6667, 0.4241], ["Ga", 0.3333, 1.0, 0.4241], ["Ga", 0.1667, 0.1667, 0.4241], ["Ga", 0.3333, 0.5, 0.4241], ["Ga", 0.5, 0.8333, 0.4241], ["Ga", 0.5, 0.3333, 0.4241], ["Ga", 0.6667, 0.6667, 0.4241], ["Ga", 0.8333, 1.0, 0.4241], ["Ga", 0.6667, 0.1667, 0.4241], ["Ga", 0.8333, 0.5, 0.4241], ["Ga", 0.0, 0.8333, 0.4241], ["Ga", 1.0, 0.3333, 0.4241], ["N", 0.0, 0.5, 0.4107], ["N", 0.1667, 0.8333, 0.4107], ["N", 0.0, 0.0, 0.4107], ["N", 0.1667, 0.3333, 0.4107], ["N", 0.3333, 0.6667, 0.4107], ["N", 0.3333, 0.1667, 0.4107], ["N", 0.5, 0.5, 0.4107], ["N", 0.6667, 0.8333, 0.4107], ["N", 0.5, 0.0, 0.4107], ["N", 0.6667, 0.3333, 0.4107], ["N", 0.8333, 0.6667, 0.4107], ["N", 0.8333, 0.1667, 0.4107], ["Ga", 0.0, 0.5, 0.3697], ["Ga", 0.1667, 0.8333, 0.3697], ["Ga", 0.0, 0.0, 0.3697], ["Ga", 0.1667, 0.3333, 0.3697], ["Ga", 0.3333, 0.6667, 0.3697], ["Ga", 0.3333, 0.1667, 0.3697], ["Ga", 0.5, 0.5, 0.3697], ["Ga", 0.6667, 0.8333, 0.3697], ["Ga", 0.5, 0.0, 0.3697], ["Ga", 0.6667, 0.3333, 0.3697], ["Ga", 0.8333, 0.6667, 0.3697], ["Ga", 0.8333, 0.1667, 0.3697], ["N", 0.1667, 0.6667, 0.3563], ["N", 0.3333, 1.0, 0.3563], ["N", 0.1667, 0.1667, 0.3563], ["N", 0.3333, 0.5, 0.3563], ["N", 0.5, 0.8333, 0.3563], ["N", 0.5, 0.3333, 0.3563], ["N", 0.6667, 0.6667, 0.3563], ["N", 0.8333, 1.0, 0.3563], ["N", 0.6667, 0.1667, 0.3563], ["N", 0.8333, 0.5, 0.3563], ["N", 0.0, 0.8333, 0.3563], ["N", 1.0, 0.3333, 0.3563], ["H", 0.3333, 1.0, 0.335], ["H", 0.1667, 0.1667, 0.335], ["H", 0.3333, 0.5, 0.335], ["H", 0.5, 0.8333, 0.335], ["H", 0.6667, 0.6667, 0.335], ["H", 0.6667, 0.1667, 0.335], ["H", 0.8333, 0.5, 0.335], ["H", 0.0, 0.8333, 0.335], ["H", 1.0, 0.3333, 0.335], ["Ga", 0.9986, 0.4979, 0.002], ["Ga", 0.1686, 0.838, 0.0006], ["Ga", 0.9995, 1.0, 0.0013], ["Ga", 0.1656, 0.333, 0.0007], ["Ga", 0.3369, 0.6711, 0.0032], ["Ga", 0.3371, 0.1698, 0.0022], ["Ga", 0.4999, 0.5017, 0.9988], ["Ga", 0.6664, 0.8361, 0.9977], ["Ga", 0.5047, 0.0033, 0.9996], ["Ga", 0.672, 0.3369, 0.9993], ["Ga", 0.8389, 0.6714, 0.9975], ["Ga", 0.8317, 0.1688, 0.0001], ["N", 0.1665, 0.6692, 0.014], ["N", 0.3361, 0.0015, 0.0135], ["N", 0.1672, 0.1674, 0.0139], ["N", 0.3327, 0.5001, 0.0136], ["N", 0.5045, 0.8375, 0.0138], ["N", 0.5042, 0.338, 0.0132], ["N", 0.6695, 0.6698, 0.0117], ["N", 0.8331, 0.0006, 0.0129], ["N", 0.6674, 0.1691, 0.0141], ["N", 0.8355, 0.5053, 0.0132], ["N", 0.002, 0.8357, 0.0135], ["N", 0.0008, 0.3328, 0.0141], ["Ga", 0.1662, 0.6671, 0.0547], ["Ga", 0.334, 0.9998, 0.0544], ["Ga", 0.1665, 0.1667, 0.0547], ["Ga", 0.3335, 0.4994, 0.0544], ["Ga", 0.502, 0.835, 0.0544], ["Ga", 0.5016, 0.3349, 0.054], ["Ga", 0.6675, 0.6675, 0.0531], ["Ga", 0.8325, 0.9997, 0.0539], ["Ga", 0.6666, 0.1671, 0.0543], ["Ga", 0.8329, 0.501, 0.054], ["Ga", 0.9996, 0.8329, 0.0543], ["Ga", 0.9999, 0.3328, 0.0546], ["N", 0.0, 0.5, 0.0677], ["N", 0.1667, 0.8333, 0.0677], ["N", 0.0, 0.0, 0.0677], ["N", 0.1667, 0.3333, 0.0677], ["N", 0.3333, 0.6667, 0.0677], ["N", 0.3333, 0.1667, 0.0677], ["N", 0.5, 0.5, 0.0677], ["N", 0.6667, 0.8333, 0.0677], ["N", 0.5, 0.0, 0.0677], ["N", 0.6667, 0.3333, 0.0677], ["N", 0.8333, 0.6667, 0.0677], ["N", 0.8333, 0.1667, 0.0677], ["Ga", 0.0, 0.5, 0.1087], ["Ga", 0.1667, 0.8333, 0.1087], ["Ga", 0.0, 0.0, 0.1087], ["Ga", 0.1667, 0.3333, 0.1087], ["Ga", 0.3333, 0.6667, 0.1087], ["Ga", 0.3333, 0.1667, 0.1087], ["Ga", 0.5, 0.5, 0.1087], ["Ga", 0.6667, 0.8333, 0.1087], ["Ga", 0.5, 0.0, 0.1087], ["Ga", 0.6667, 0.3333, 0.1087], ["Ga", 0.8333, 0.6667, 0.1087], ["Ga", 0.8333, 0.1667, 0.1087], ["N", 0.1667, 0.6667, 0.1221], ["N", 0.3333, 1.0, 0.1221], ["N", 0.1667, 0.1667, 0.1221], ["N", 0.3333, 0.5, 0.1221], ["N", 0.5, 0.8333, 0.1221], ["N", 0.5, 0.3333, 0.1221], ["N", 0.6667, 0.6667, 0.1221], ["N", 0.8333, 1.0, 0.1221], ["N", 0.6667, 0.1667, 0.1221], ["N", 0.8333, 0.5, 0.1221], ["N", 0.0, 0.8333, 0.1221], ["N", 1.0, 0.3333, 0.1221], ["Ga", 0.1667, 0.6667, 0.163], ["Ga", 0.3333, 1.0, 0.163], ["Ga", 0.1667, 0.1667, 0.163], ["Ga", 0.3333, 0.5, 0.163], ["Ga", 0.5, 0.8333, 0.163], ["Ga", 0.5, 0.3333, 0.163], ["Ga", 0.6667, 0.6667, 0.163], ["Ga", 0.8333, 1.0, 0.163], ["Ga", 0.6667, 0.1667, 0.163], ["Ga", 0.8333, 0.5, 0.163], ["Ga", 0.0, 0.8333, 0.163], ["Ga", 1.0, 0.3333, 0.163], ["N", 0.0, 0.5, 0.1764], ["N", 0.1667, 0.8333, 0.1764], ["N", 0.0, 0.0, 0.1764], ["N", 0.1667, 0.3333, 0.1764], ["N", 0.3333, 0.6667, 0.1764], ["N", 0.3333, 0.1667, 0.1764], ["N", 0.5, 0.5, 0.1764], ["N", 0.6667, 0.8333, 0.1764], ["N", 0.5, 0.0, 0.1764], ["N", 0.6667, 0.3333, 0.1764], ["N", 0.8333, 0.6667, 0.1764], ["N", 0.8333, 0.1667, 0.1764], ["Ga", 0.0, 0.5, 0.2174], ["Ga", 0.1667, 0.8333, 0.2174], ["Ga", 0.0, 0.0, 0.2174], ["Ga", 0.1667, 0.3333, 0.2174], ["Ga", 0.3333, 0.6667, 0.2174], ["Ga", 0.3333, 0.1667, 0.2174], ["Ga", 0.5, 0.5, 0.2174], ["Ga", 0.6667, 0.8333, 0.2174], ["Ga", 0.5, 0.0, 0.2174], ["Ga", 0.6667, 0.3333, 0.2174], ["Ga", 0.8333, 0.6667, 0.2174], ["Ga", 0.8333, 0.1667, 0.2174], ["N", 0.1667, 0.6667, 0.2308], ["N", 0.3333, 1.0, 0.2308], ["N", 0.1667, 0.1667, 0.2308], ["N", 0.3333, 0.5, 0.2308], ["N", 0.5, 0.8333, 0.2308], ["N", 0.5, 0.3333, 0.2308], ["N", 0.6667, 0.6667, 0.2308], ["N", 0.8333, 1.0, 0.2308], ["N", 0.6667, 0.1667, 0.2308], ["N", 0.8333, 0.5, 0.2308], ["N", 0.0, 0.8333, 0.2308], ["N", 1.0, 0.3333, 0.2308], ["H", 0.3333, 1.0, 0.2521], ["H", 0.1667, 0.1667, 0.2521], ["H", 0.3333, 0.5, 0.2521], ["H", 0.5, 0.8333, 0.2521], ["H", 0.6667, 0.6667, 0.2521], ["H", 0.6667, 0.1667, 0.2521], ["H", 0.8333, 0.5, 0.2521], ["H", 0.0, 0.8333, 0.2521], ["H", 1.0, 0.3333, 0.2521], ["O", 0.5092, 0.0021, 0.6281], ["Y", 0.8906, 0.8042, 0.8571], ["O", 0.7724, 0.1464, 0.6896], ["Y", 0.2075, 0.4356, 0.7039], ["O", 0.3969, 0.9964, 0.9098], ["O", 0.9605, 0.0297, 0.8475], ["Y", 0.6757, 0.4758, 0.6489], ["Y", 0.8545, 0.3402, 0.9322], ["O", 0.0964, 0.2696, 0.7403], ["Y", 0.1047, 0.6487, 0.6457], ["Y", 0.7025, 0.4102, 0.7604], ["O", 0.0122, 0.4958, 0.9632], ["Y", 0.8449, 0.0229, 0.9361], ["Y", 0.6489, 0.2439, 0.8227], ["O", 0.1712, 0.3191, 0.9612], ["O", 0.9906, 0.2157, 0.8081], ["O", 0.8454, 0.8472, 0.9093], ["Y", 0.6714, 0.6615, 0.9354], ["Y", 0.0997, 0.2159, 0.8846], ["Y", 0.3382, 0.0396, 0.7862], ["O", 0.3156, 0.1462, 0.6812], ["O", 0.7767, 0.3758, 0.6689], ["O", 0.2542, 0.6817, 0.723], ["Ga", 0.7151, 0.4277, 0.8873], ["O", 0.8569, 0.6985, 0.9592], ["Y", 0.9481, 0.3066, 0.768], ["O", 0.218, 0.6526, 0.9174], ["O", 0.6743, 0.6846, 0.8488], ["O", 0.6584, 0.8115, 0.6274], ["Y", 0.4423, 0.845, 0.9292], ["O", 0.3506, 0.1756, 0.6246], ["Y", 0.0487, 0.6285, 0.8], ["O", 0.4214, 0.0543, 0.8303], ["Ga", 0.6896, 0.9137, 0.7646], ["O", 0.1322, 0.3293, 0.6253], ["O", 0.3877, 0.5073, 0.7341], ["O", 0.8332, 0.3921, 0.7924], ["O", 0.7855, 0.0995, 0.7548], ["O", 0.0246, 0.7438, 0.6792], ["O", 0.4188, 0.9806, 0.6946], ["O", 0.3036, 0.6602, 0.6264], ["O", 0.0849, 0.5383, 0.8385], ["O", 0.6742, 0.0508, 0.829], ["O", 0.9031, 0.5241, 0.9001], ["Y", 0.5039, 0.178, 0.938], ["Y", 0.3051, 0.9882, 0.8711], ["Ga", 0.1035, 0.1387, 0.8204], ["O", 0.29, 0.8115, 0.7924], ["Y", 0.4464, 0.8527, 0.8265], ["O", 0.6646, 0.2615, 0.906], ["Y", 0.1076, 0.6387, 0.8778], ["O", 0.9909, 0.6816, 0.757], ["Ga", 0.419, 0.8284, 0.7084], ["O", 0.6669, 0.8477, 0.9587], ["O", 0.2737, 0.4151, 0.8957], ["O", 0.8352, 0.1743, 0.9623], ["O", 0.506, 0.0075, 0.9613], ["O", 0.9682, 0.7639, 0.8175], ["O", 0.5883, 0.2734, 0.7202], ["O", 0.0828, 0.5094, 0.6809], ["Y", 0.4848, 0.5661, 0.8756], ["Y", 0.8957, 0.8218, 0.6558], ["O", 0.6134, 0.5062, 0.9017], ["O", 0.8025, 0.8647, 0.7404], ["Y", 0.3506, 0.6508, 0.7627], ["O", 0.7999, 0.9114, 0.6839], ["O", 0.0119, 0.0102, 0.9614], ["O", 0.3164, 0.8102, 0.8635], ["O", 0.0804, 0.8289, 0.8823], ["Ga", 0.1791, 0.1659, 0.949], ["O", 0.8726, 0.4006, 0.7307], ["Y", 0.0258, 0.8523, 0.9281], ["O", 0.4877, 0.5141, 0.9607], ["Y", 0.3418, 0.0109, 0.6498], ["O", 0.8391, 0.6504, 0.6255], ["O", 0.6812, 0.626, 0.6759], ["O", 0.3323, 0.171, 0.9633], ["Y", 0.0326, 0.6254, 0.7148], ["O", 0.4996, 0.6896, 0.9121], ["O", 0.1409, 0.5055, 0.781], ["Ga", 0.4066, 0.1319, 0.7116], ["O", 0.3272, 0.6819, 0.9646], ["O", 0.81, 0.1398, 0.6261], ["O", 0.5145, 0.4832, 0.6232], ["O", 0.537, 0.8324, 0.7365], ["O", 0.5342, 0.2478, 0.7852], ["Y", 0.3149, 0.5081, 0.9364], ["O", 0.5393, 0.7865, 0.789], ["Y", 0.577, 0.6258, 0.8077], ["Y", 0.294, 0.3026, 0.7583], ["O", 0.3676, 0.4638, 0.791], ["O", 0.9301, 0.206, 0.908], ["O", 0.6854, 0.3335, 0.9616], ["O", 0.0575, 0.228, 0.6826], ["O", 0.4058, 0.6266, 0.8376], ["Y", 0.4553, 0.6171, 0.6463], ["O", 0.1777, 0.8479, 0.6251], ["O", 0.1609, 0.8236, 0.9611], ["O", 0.1759, 0.096, 0.7914], ["O", 0.1538, 0.095, 0.9131], ["O", 0.2195, 0.2766, 0.8443], ["Y", 0.637, 0.7258, 0.7098], ["O", 0.3149, 0.1166, 0.744], ["O", 0.9647, 0.4709, 0.6228], ["O", 0.5002, 0.7734, 0.6807], ["O", 0.0204, 0.0059, 0.6296], ["O", 0.8046, 0.9089, 0.7971], ["O", 0.6724, 0.3965, 0.8507], ["Ga", 0.8309, 0.0477, 0.8213], ["Y", 0.8989, 0.798, 0.7745], ["Y", 0.6658, 0.9773, 0.6547], ["O", 0.3396, 0.4385, 0.6723], ["Y", 0.21, 0.4519, 0.8221], ["O", 0.6998, 0.5993, 0.774], ["Y", 0.9481, 0.3096, 0.6534], ["Ga", 0.7436, 0.2877, 0.7026], ["Y", 0.2144, 0.2291, 0.6522], ["Y", 0.9024, 0.0848, 0.7143], ["Ga", 0.1538, 0.6606, 0.9523]]}, "definitions": "The barrier for holes is the channel's valence edge less the insulator's, and that for electrons is the insulator's conduction edge less the channel's. By our own rule, the glass's valence edge passes over one filled level for every 20 anions, which in oxides usually puts it 0.2 to 0.7 eV under the highest, and with nitrogen can put it further. Its conduction edge passes over up to as many empty levels that are spread over fewer than ten atoms.", "run_times": ["r²SCAN and HSE06 on the channel's crystal (4 atoms): 11 s on 16 vCPUs (Intel Xeon).", "melt, quench and vibrations of the glass with PET-MAD, 6 runs (100 atoms): 1,269 to 1,953 s each on 4 vCPUs (AMD EPYC).", "r²SCAN relaxation of the glass in the DFT code, 6 runs (100 atoms): 99 to 642 s each on 16 vCPUs (AMD EPYC, Intel Xeon).", "levels of the glass in the DFT code, once with HSE06 and twice with dielectric-dependent PBE0, 6 runs (100 atoms): 203 to 307 s each on 16 vCPUs (AMD EPYC).", "melt and quench of the insulator on the channel with PET-MAD, 10 runs (287 atoms): 715 to 1,841 s each on 16 vCPUs (AMD EPYC, Intel Xeon).", "r²SCAN relaxation of the stack in the DFT code, 10 runs (377 atoms): 333 to 1,041 s each on 16 vCPUs (AMD EPYC, Intel Xeon)."]}